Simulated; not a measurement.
{"material": "amorphous SiO₂/largely crystalline HfO₂ with an oxide layer of 50% Lu and 50% Y", "family": "dipole layers between amorphous silica and largely crystalline hafnia", "design": {"dopant": "Lu", "codopant": "Y", "share": 50}, "added_cations_1e14_per_cm2": {"Lu": 3.63, "Y": 3.63}, "method": "Learned potentials made this structure. NEP89 quenched the two films, and PET-MAD relaxed them, and then, with every mass set to 25 u, melted the middle of the stack at 5000 K, held it at 3200 K for 4.5 ps, cooled it to 1400 K in 9 ps and then to 100 K, and relaxed it. r²SCAN at 500 eV (PAW, Γ point, dipole correction) then relaxed it for up to 12 steps, towards 0.12 eV/Å. Atoms tagged 0 stayed where the potentials put them, and those tagged 2 moved as one body. The undoped stacks' and crystalline oxides' values were calculated beforehand in the DFT code, with the same PAW files. A threshold shift is the vacuum step of a blank, which is the same stack with a layer of HfO₂, less this stack's.", "check_against_measurements": "This method missed its check: for six elements, differences between mean shifts were 0.32 V off, where 0.25 was allowed and predicting no change gives 0.44. That supports a large change's direction, and not its size. The other quantities are unchecked. No measured shift was compared for Lu. Measured with Y alone, in other stacks: −0.14 V for 0.1 nm of its oxide, and −0.22 V for 0.7 nm (Zheng et al., IEEE Transactions on Electron Devices, 2022).", "limits": "There is no silicon channel, gate metal or fixed charge, and the layer was put at the interface by hand. The potentials have no explicit long-range electrostatics. PET-MAD's energies favour large dipoles more than r²SCAN's do, so it probably exaggerates differences between layers. The slab's free faces can set its gap. The melt's height is fixed by an assumed volume for each oxide, which the added thickness mostly repeats.", "note": "This is one small glass. Its step scatters from glass to glass by 0.6 to 1.2 V, depending on the layer, so only the mean of many is a prediction. A state's shares are as the DFT code divides it among the atoms, and another division would give other shares.", "zero_of_the_shifts": "The blank only adds HfO₂ to HfO₂, which should shift nothing, yet its vacuum step lies 0.26 ± 0.05 V from that of the stack with no layer, for an unknown cause. So the zero of these shifts is unsure by about that much, and those from the blank were mostly more negative than the measured ones.", "threshold_shift_of_all_cells_V": {"mean": -0.373, "standard_error": 0.077, "cells": 128, "mean_from_the_stack_with_no_layer": -0.108}, "r2SCAN": {"vacuum_step_hafnia_less_silica_eV": -0.613, "slab_gap_eV": 4.296, "highest_filled_state_shares": {"O": 0.95, "Si": 0.0, "Hf": 0.05, "Lu": 0.0, "Y": 0.0}, "lowest_empty_state_shares": {"O": 0.46, "Si": 0.01, "Hf": 0.49, "Lu": 0.04, "Y": 0.01}, "threshold_shift_V": -1.09, "largest_force_left_eV_per_angstrom": 0.067, "dopants": {"Lu": {"effective_coordination_number": 5.72, "oxygen_bond_angstrom": 2.207, "share_of_its_oxygens_on_Si": 0.32, "share_of_its_oxygens_on_Hf": 0.68}, "Y": {"effective_coordination_number": 5.13, "oxygen_bond_angstrom": 2.258, "share_of_its_oxygens_on_Si": 0.59, "share_of_its_oxygens_on_Hf": 0.5}}, "Si_O_Si_bridges": 40, "oxygens_on_one_Si": 16, "O_O_bonds": 0}, "structure_from_the_learned_potentials": {"cell_angstrom": [10.5, 10.5, 29.0], "elements": "O O O O O Si Si Si Si O Si Si O O O O O O O O Si Si O O Si Si O O O O Si O O Si Si O O Si O O Si Si Si Si O Si O O O O O O Si Si O O O Si O O O O O Si O O O O O Si O O Hf O Hf Hf Hf Hf O O O O O O O O O O O Hf O O O O O O O O O O O O O O Hf Hf Hf O O O O O Hf Hf Hf O O O O O Hf Hf Hf Hf Hf Hf O Hf O Hf Hf O O O O O Hf Hf O O Hf O O O O Lu O O O Y O O O Lu Lu Y O Lu Y Y O O O O", "tags": "01101001111001001110010101100011110000111111101110000111000000000011100122111121112121122122212112121221121221212121121212212222112211112122211211111111111111111111", "positions_angstrom": [[1.5, 6.109, 8.61], [9.109, 4.178, 13.97], [8.423, 1.528, 12.278], [9.453, 1.032, 5.283], [3.738, 5.304, 12.572], [4.208, 8.184, 6.288], [9.647, 2.476, 6.078], [3.309, 4.954, 14.132], [9.649, 7.334, 11.757], [3.575, 7.906, 12.41], [8.132, 4.47, 9.436], [3.072, 6.487, 8.477], [7.533, 4.379, 7.98], [1.978, 3.909, 13.963], [8.498, 3.562, 5.665], [2.8, 2.696, 7.602], [2.26, 1.343, 9.933], [0.251, 6.827, 12.891], [5.735, 6.822, 11.835], [9.347, 2.106, 7.641], [7.524, 4.675, 6.393], [7.532, 4.546, 14.363], [7.769, 8.031, 7.722], [6.601, 9.81, 13.642], [6.704, 9.218, 7.752], [10.476, 6.498, 8.899], [5.026, 7.308, 15.754], [3.265, 4.152, 5.518], [8.193, 6.123, 6.009], [9.105, 8.671, 5.482], [2.742, 0.634, 11.337], [2.68, 1.843, 12.431], [9.052, 0.641, 9.844], [7.113, 10.051, 15.139], [9.963, 10.041, 5.795], [0.976, 9.902, 5.275], [5.645, 8.907, 6.567], [2.952, 1.328, 8.467], [4.246, 10.49, 11.149], [1.691, 10.016, 11.832], [6.949, 5.746, 11.783], [4.113, 6.601, 11.618], [7.997, 1.621, 10.753], [1.913, 2.258, 13.802], [9.558, 5.203, 9.218], [2.338, 2.895, 6.046], [7.224, 3.199, 15.255], [3.632, 6.544, 10.059], [6.95, 5.189, 10.276], [3.351, 7.867, 7.642], [0.69, 3.065, 5.914], [9.98, 10.101, 7.417], [4.397, 5.188, 6.156], [5.336, 0.13, 9.921], [5.941, 9.275, 9.233], [5.771, 10.377, 15.982], [5.934, 4.643, 5.953], [2.359, 10.478, 5.89], [3.961, 5.355, 7.725], [3.424, 9.337, 5.468], [2.252, 0.192, 7.522], [2.692, 1.472, 5.296], [4.458, 0.77, 8.731], [8.807, 7.499, 6.615], [10.143, 7.243, 7.478], [4.354, 6.725, 5.541], [10.388, 7.32, 10.282], [8.34, 3.069, 10.157], [6.699, 4.662, 12.97], [9.003, 0.622, 8.198], [7.481, 0.161, 7.769], [4.312, 4.33, 15.203], [4.033, 5.09, 23.296], [5.183, 3.34, 23.721], [7.871, 8.574, 19.478], [7.814, 1.522, 19.514], [6.756, 6.961, 16.747], [2.551, 0.247, 16.487], [10.433, 3.349, 23.725], [1.633, 1.572, 18.099], [4.1, 10.46, 19.704], [1.636, 3.36, 20.037], [2.741, 3.347, 23.672], [8.371, 6.929, 18.131], [5.503, 5.091, 21.907], [10.223, 3.234, 16.351], [9.562, 4.727, 18.969], [5.502, 8.592, 21.904], [10.429, 10.348, 23.72], [5.463, 10.384, 18.074], [7.988, 10.347, 23.67], [8.03, 8.596, 21.713], [5.504, 1.594, 21.902], [6.757, 10.338, 20.064], [2.738, 10.344, 23.667], [0.514, 10.426, 16.695], [1.614, 5.058, 17.951], [2.782, 1.599, 21.712], [9.877, 8.581, 19.42], [2.78, 8.598, 21.708], [0.129, 7.025, 16.173], [5.18, 10.343, 23.717], [5.178, 6.841, 23.719], [7.028, 3.358, 20.044], [7.641, 5.18, 19.395], [1.368, 10.349, 22.194], [3.1, 1.767, 19.486], [8.031, 5.095, 21.715], [10.429, 6.845, 23.721], [2.868, 9.121, 15.073], [7.986, 6.849, 23.67], [8.536, 10.317, 18.343], [6.622, 3.343, 22.195], [0.06, 10.399, 18.66], [1.372, 3.349, 22.196], [8.434, 6.298, 11.987], [6.864, 6.852, 20.162], [8.033, 1.598, 21.714], [6.534, 1.694, 18.003], [7.99, 3.346, 23.672], [2.888, 5.19, 19.535], [4.031, 8.592, 23.293], [9.281, 8.596, 23.298], [0.387, 3.355, 18.309], [6.618, 6.843, 22.196], [9.284, 5.095, 23.299], [2.737, 6.848, 23.663], [4.036, 1.593, 23.296], [1.591, 6.809, 20.12], [9.181, 2.353, 14.946], [6.619, 10.344, 22.195], [0.252, 8.598, 21.908], [4.051, 3.549, 19.029], [1.529, 8.438, 18.034], [9.772, 1.84, 19.162], [4.014, 1.389, 17.485], [9.285, 1.598, 23.299], [2.883, 8.664, 19.511], [0.254, 1.602, 21.908], [2.782, 5.093, 21.71], [1.366, 6.847, 22.192], [6.316, 8.541, 18.087], [1.538, 10.296, 20.075], [0.252, 5.097, 21.906], [2.462, 6.269, 14.703], [0.085, 6.783, 18.426], [6.418, 5.116, 17.749], [3.719, 9.317, 17.542], [7.696, 8.592, 15.707], [0.271, 5.472, 14.712], [7.571, 5.905, 15.202], [0.322, 1.882, 13.767], [9.1, 8.797, 11.904], [9.787, 8.96, 15.796], [1.718, 8.359, 13.365], [4.891, 8.674, 14.064], [2.653, 1.551, 15.026], [3.053, 7.399, 16.625], [10.039, 0.09, 12.309], [5.325, 3.277, 16.96], [6.491, 1.139, 10.425], [3.748, 6.85, 18.735], [0.125, 9.484, 14.057], [8.434, 0.508, 15.281]]}, "structure_after_r2SCAN": {"cell_angstrom": [10.5, 10.5, 29.0], "elements": "O O O O O Si Si Si Si O Si Si O O O O O O O O Si Si O O Si Si O O O O Si O O Si Si O O Si O O Si Si Si Si O Si O O O O O O Si Si O O O Si O O O O O Si O O O O O Si O O Hf O Hf Hf Hf Hf O O O O O O O O O O O Hf O O O O O O O O O O O O O O Hf Hf Hf O O O O O Hf Hf Hf O O O O O Hf Hf Hf Hf Hf Hf O Hf O Hf Hf O O O O O Hf Hf O O Hf O O O O Lu O O O Y O O O Lu Lu Y O Lu Y Y O O O O", "tags": "01101001111001001110010101100011110000111111101110000111000000000011100122111121112121122122212112121221121221212121121212212222112211112122211211111111111111111111", "positions_angstrom": [[1.5, 6.109, 8.61], [9.259, 4.361, 13.559], [8.529, 1.706, 12.258], [9.453, 1.032, 5.283], [3.872, 5.45, 12.434], [4.208, 8.184, 6.288], [9.647, 2.476, 6.078], [3.389, 5.169, 13.978], [9.7, 7.55, 11.645], [3.531, 8.056, 12.234], [8.098, 4.577, 9.438], [3.072, 6.487, 8.477], [7.533, 4.379, 7.98], [2.082, 4.132, 13.789], [8.498, 3.562, 5.665], [2.8, 2.696, 7.602], [2.26, 1.351, 9.913], [0.268, 7.004, 12.767], [5.757, 7.122, 11.718], [9.347, 2.106, 7.641], [7.524, 4.675, 6.393], [7.782, 4.839, 14.137], [7.769, 8.031, 7.722], [6.683, 10.161, 13.21], [6.704, 9.218, 7.752], [10.492, 6.542, 8.897], [5.28, 7.544, 15.357], [3.265, 4.152, 5.518], [8.193, 6.123, 6.009], [9.105, 8.671, 5.482], [2.855, 0.756, 11.32], [2.887, 2.081, 12.254], [9.072, 0.745, 9.834], [7.242, 10.365, 14.691], [9.963, 10.041, 5.795], [0.976, 9.902, 5.275], [5.645, 8.907, 6.567], [2.952, 1.328, 8.467], [4.339, 10.561, 11.166], [1.823, 10.18, 11.884], [6.96, 6.024, 11.666], [4.145, 6.768, 11.518], [8.022, 1.726, 10.75], [2.083, 2.495, 13.603], [9.53, 5.295, 9.254], [2.338, 2.895, 6.046], [7.435, 3.532, 15.055], [3.68, 6.596, 9.99], [6.902, 5.353, 10.208], [3.351, 7.867, 7.642], [0.69, 3.065, 5.914], [9.98, 10.101, 7.417], [4.397, 5.188, 6.156], [5.392, 0.178, 9.906], [5.964, 9.296, 9.24], [5.948, 10.7, 15.597], [5.934, 4.643, 5.953], [2.359, 10.478, 5.89], [3.961, 5.355, 7.725], [3.424, 9.337, 5.468], [2.252, 0.192, 7.522], [2.692, 1.472, 5.296], [4.458, 0.77, 8.731], [8.807, 7.499, 6.615], [10.143, 7.243, 7.478], [4.354, 6.725, 5.541], [10.449, 7.48, 10.187], [8.286, 3.191, 10.178], [6.733, 5.018, 12.916], [9.003, 0.622, 8.198], [7.481, 0.161, 7.769], [4.413, 4.618, 15.059], [4.392, 5.472, 22.896], [5.542, 3.722, 23.32], [8.212, 8.944, 19.084], [8.12, 1.902, 19.109], [7.013, 7.304, 16.367], [2.812, 0.464, 16.211], [10.792, 3.731, 23.324], [1.915, 1.936, 17.735], [4.462, 10.806, 19.37], [1.936, 3.75, 19.634], [3.1, 3.729, 23.271], [8.707, 7.346, 17.7], [5.862, 5.473, 21.507], [10.438, 3.624, 15.96], [9.901, 5.13, 18.542], [5.861, 8.974, 21.504], [10.788, 10.73, 23.319], [5.783, 10.72, 17.698], [8.346, 10.729, 23.27], [8.388, 8.978, 21.313], [5.863, 1.976, 21.502], [7.116, 10.701, 19.657], [3.097, 10.726, 23.267], [0.748, 10.813, 16.343], [1.948, 5.455, 17.533], [3.141, 1.981, 21.312], [10.213, 8.984, 19.045], [3.139, 8.98, 21.307], [0.411, 7.444, 15.867], [5.539, 10.725, 23.317], [5.537, 7.223, 23.319], [7.368, 3.737, 19.637], [7.974, 5.55, 18.988], [1.727, 10.731, 21.794], [3.405, 2.084, 19.115], [8.39, 5.477, 21.315], [10.788, 7.227, 23.32], [3.101, 9.367, 14.835], [8.345, 7.231, 23.27], [8.87, 10.662, 17.882], [6.98, 3.725, 21.795], [0.381, 10.83, 18.3], [1.73, 3.731, 21.796], [8.442, 6.562, 11.8], [7.22, 7.224, 19.758], [8.392, 1.98, 21.314], [6.843, 2.029, 17.617], [8.349, 3.728, 23.272], [3.206, 5.532, 19.159], [4.39, 8.974, 22.893], [9.64, 8.978, 22.898], [0.71, 3.737, 17.899], [6.976, 7.225, 21.795], [9.643, 5.477, 22.899], [3.096, 7.23, 23.263], [4.395, 1.975, 22.895], [1.93, 7.19, 19.72], [9.352, 2.604, 14.602], [6.978, 10.726, 21.794], [0.611, 8.98, 21.508], [4.36, 3.89, 18.688], [1.874, 8.879, 17.643], [10.058, 2.249, 18.744], [4.29, 1.689, 17.172], [9.644, 1.98, 22.899], [3.239, 9.034, 19.135], [0.613, 1.984, 21.508], [3.141, 5.475, 21.31], [1.725, 7.229, 21.792], [6.657, 8.887, 17.685], [1.909, 10.706, 19.68], [0.611, 5.479, 21.506], [2.557, 6.494, 14.503], [0.414, 7.172, 18.064], [6.715, 5.486, 17.386], [4.091, 9.597, 17.233], [7.807, 8.879, 15.195], [0.286, 5.7, 14.606], [8.124, 6.17, 14.98], [0.515, 2.074, 13.515], [9.165, 9.02, 11.734], [9.847, 9.321, 15.698], [1.758, 8.483, 13.373], [5.038, 8.943, 13.66], [2.866, 1.804, 14.802], [3.337, 7.636, 16.328], [10.175, 0.265, 12.156], [5.577, 3.6, 16.661], [6.539, 1.201, 10.387], [4.098, 7.175, 18.388], [0.154, 9.672, 13.904], [8.563, 0.792, 14.942]]}, "run_times": ["melt and quench of 2 cells with the learned potential PET-MAD, 64 runs (164 atoms): 2,047 to 5,212 s each on 4 vCPUs (AMD EPYC, Intel Xeon).", "r²SCAN relaxation, 128 runs (164 atoms): 135 to 1,045 s each on 16 vCPUs (AMD EPYC, Intel Xeon).", "HSE06 single point, 4 runs (164 atoms): 810 to 1,024 s each on 16 vCPUs (Intel Xeon)."]}